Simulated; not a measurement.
{"formula": "Rb2MgTiS4", "space_group": "I-4", "property": "spin–orbit splittings at the band edges", "method": {"name": "r²SCAN with spin–orbit coupling", "program": "dft", "known_error": "In our tests on 11 semiconductors with no atom heavier than tellurium, r²SCAN's split-off energies were typically 5% under the measured ones (in Carrier and Wei, arXiv:cond-mat/0403409), while its gaps are usually too narrow, and its spin splittings have had only one test against measurement (Sakano et al., arXiv:1205.3005)."}, "notes": ["The bands, and so the gap, were made self-consistent with spin–orbit coupling, with no atom moved.", "Coordinates of k are in the reciprocal axes of the conventional cell.", "The remaining notes are on the crystal's structure and ground state.", "The gap in r²SCAN+rVV10 is typically 20 to 30% too narrow, by our tests."], "structure": {"cell": {"a": 7.206, "c": 8.772}, "sites": [["Rb", "2a", 0, 0, 0], ["Rb", "2c", 0, 0.5, 0.25], ["Mg", "2b", 0, 0, 0.5], ["Ti", "2d", 0, 0.5, 0.75], ["S", "8g", 0.1425, 0.2711, 0.617]], "relaxed_in": "r²SCAN+rVV10", "starting_structure": "a calculated one from the Alexandria database"}, "values": {"r²SCAN_gap_without_the_coupling_eV": 2.7, "r²SCAN_gap_with_the_coupling_eV": 2.68, "valence_top_at": "near k = (0.71, 0.29, 0)", "conduction_bottom_at": "zone-boundary point k = (0, 0, 1)", "valence_spin_splitting_meV": 26, "conduction_spin_splitting_meV": 0, "conduction_spin_splitting_coefficient_α_eV_Å": "under 0.05"}, "ground_state": {"method": "r²SCAN+rVV10", "program": "dft", "energy_above_hull_meV_per_atom": 79, "magnetic_order": "none"}, "notes_on_the_results": {"notes": ["Without the coupling, neither edge is a threefold level that lies clear of the other bands, so no split-off energy is given.", "Spins at the valence edge: the band's two branches lie 26 meV apart. The edge is a valley away from the k-points at which time reversal makes them meet, so it has no linear coefficient.", "Spins at the conduction edge: the band's two branches lie within 1 meV of each other. Near the zone-boundary point k = (0, 0, 1) they have no splitting that is linear in k, or one with a coefficient under 0.05 eV Å. The fit gives about 0.010, which is too small to be resolved here."]}, "run_times": {"this_property": ["r²SCAN single point, 2 runs (8 atoms): 6 s (4×4×4 k-mesh) and 8 s (192 k-points) on 4 vCPUs (Intel Xeon).", "r²SCAN single point with band energies, 2 runs (8 atoms, 4×4×4 k-mesh): 7 s (bands at 16 k-points) and 9 s (bands at 42 k-points) on 4 vCPUs (Intel Xeon).", "r²SCAN+SOC single point with band energies (8 atoms, 4×4×4 k-mesh, with a search for the band edges over many further k-points): 15 s on 16 vCPUs (Intel Xeon).", "Together these used 6.0 vCPU-minutes."]}}